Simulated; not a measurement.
{"material": "amorphous Ge₂₂Se₄₀Te₃₈", "family": "selector and phase-change alloys", "design": {"base": "Ge", "second": "Se", "second_percent": 40, "third": "Te", "third_percent": 38, "fourth": null, "fourth_percent": 0}, "nominal_atomic_percent": {"Ge": 22.0, "Se": 40.0, "Te": 38.0}, "method": "One cell of this glass, which learned potentials quenched from the melt and DFT then relaxed. One cell's values scatter about the glass's. The melts were cooled under a load, which was chosen to bring six trial glasses near their measured densities. So fast a quench leaves more disorder than a real glass has, and the composition may really crystallise or unmix. VASP then calculated the cells in r²SCAN+rVV10 at one k-point, without spin. A cell counts as relaxed if no force is over 0.15 eV/Å. A learned potential proposes how the ions follow a strain or a field, and directions in which it slides are pinned. That can leave one cell's modulus a fifth too high. The moduli are Voigt's averages, an upper bound. Neighbours are counted within 0.4 Å of the sum of their covalent radii but not across four-membered rings, and their means are over the atoms. The mean bond length averages each kind of bond's median. The formation energy is from the elements' crystals and molecules, whose runs had their own cutoff and k-meshes, with no correction. The electrons' responses are plain r²SCAN's. The spectrum is of independent electrons on a finer mesh, with the empty bands raised by HSE06's shift. Tauc's line is fitted where α is 100,000 to 400,000 per cm. The index is at 1550 nm, from that spectrum alone. The index leaves out the defects' absorption, below the Tauc gap or under 0.25 eV in r²SCAN. A nearly gapless cell's index can be a fifth from the others'.", "check_against_measurements": {"summary": "Against measurements on chalcogenide films and glasses, this method's mean error, and its root-mean-square error in a change, were: density 3% low and 4% (32 cases, and 1 with no value); Young's modulus 14% low and 20% (32 cases); index 7% high and 11% (18 cases); dielectric constant κ 4% high and 24% (8 cases, and 2 with no value); Tauc gap 22% low and 29% (27 cases). Over amorphous materials of all sorts, they were 1% high and 2% for 50 bond lengths, and 1% high and 13% for 53 coordination numbers. Between like materials the Tauc gap did no better than predicting no change. There were too few cases to judge dielectric constant κ. No formation energy or thermal conductivity was compared.", "properties": {"density": {"bar": "met", "least_change_taken_as_resolved": "10%"}, "Young's modulus": {"bar": "missed, with an error in a change of 20%, against a bar of 13% and 44% for predicting no change", "least_change_taken_as_resolved": "22%"}, "refractive index": {"bar": "missed, with an error in a change of 11%, against a bar of 3.5% and 22% for predicting no change", "least_change_taken_as_resolved": "13%"}, "mean bond length": {"bar": "missed, with an error in a change of 2.7% among films, against a bar of 2% and 22% for predicting no change", "least_change_taken_as_resolved": "4%"}, "mean coordination number": {"bar": "missed, with an error in a change of 13% (15% among films), against a bar of 10% and 69% for predicting no change", "least_change_taken_as_resolved": "17%"}}, "failed": {"Tauc gap, between like materials": "an error in a change of 29%, against a bar of 9% and 24% for predicting no change"}}, "atoms_in_the_cell": {"Ge": 22, "Se": 40, "Te": 38}, "density_g_per_cm3": 4.656, "youngs_modulus_gpa": 15.085, "mean_coordination": 2.46, "mean_bond_length_angstrom": 2.511, "formation_energy_ev_per_atom": -0.068, "refractive_index": 2.986, "tauc_gap_ev": 1.239, "bulk_modulus_gpa": 12.945, "shear_modulus_gpa": 5.776, "hse06_gap_between_levels_at_gamma_ev": 1.359, "failures": ["It gave no response to a field. The electrons didn't reach self-consistency."], "structure_from_the_learned_potential": {"cubic_cell_side_angstrom": 14.975, "positions_angstrom": {"Ge": [[11.746, 10.624, 5.214], [2.622, 14.594, 8.326], [13.686, 4.765, 7.839], [0.369, 5.262, 4.469], [14.112, 5.366, 14.011], [12.764, 5.093, 11.412], [5.517, 1.567, 7.901], [0.368, 11.007, 11.112], [9.788, 11.982, 3.193], [11.118, 3.085, 13.844], [12.993, 11.878, 11.134], [10.815, 12.182, 14.38], [14.555, 11.293, 14.471], [12.606, 2.523, 5.27], [2.527, 11.653, 6.332], [3.756, 9.099, 4.248], [9.079, 0.079, 13.706], [10.741, 11.354, 9.117], [5.643, 0.41, 14.728], [7.538, 3.282, 13.422], [14.964, 1.088, 7.486], [5.348, 4.527, 8.524]], "Se": [[3.07, 7.29, 2.845], [14.897, 2.957, 4.771], [11.305, 0.753, 14.177], [8.203, 1.48, 12.015], [8.474, 12.076, 9.083], [5.315, 14.316, 12.704], [13.96, 6.217, 2.79], [4.121, 14.596, 1.417], [9.253, 12.874, 12.758], [10.503, 9.691, 3.377], [11.671, 3.879, 6.993], [3.725, 12.501, 8.191], [2.029, 0.677, 6.286], [12.69, 6.3, 9.409], [9.231, 3.964, 14.952], [2.895, 9.294, 6.448], [11.049, 3.493, 11.483], [4.565, 3.36, 6.622], [6.115, 8.762, 4.327], [7.423, 12.281, 3.315], [12.512, 6.809, 13.02], [1.279, 12.839, 0.126], [12.827, 3.843, 0.356], [0.43, 14.431, 9.231], [14.898, 4.238, 12.057], [7.758, 14.815, 0.705], [12.09, 13.299, 9.446], [0.567, 9.622, 9.171], [10.868, 12.846, 5.141], [13.041, 0.393, 6.277], [3.594, 4.706, 10.141], [0.153, 9.562, 12.963], [11.37, 10.15, 11.099], [6.979, 2.932, 9.214], [6.312, 6.65, 8.149], [10.804, 13.356, 1.495], [13.001, 12.932, 13.372], [5.492, 2.79, 14.57], [0.027, 3.059, 8.857], [4.031, 0.934, 9.666]], "Te": [[12.061, 6.726, 4.49], [6.466, 5.7, 1.044], [2.725, 10.891, 2.664], [13.164, 10.17, 1.393], [5.447, 11.897, 14.039], [9.82, 5.232, 3.731], [2.962, 5.11, 4.119], [3.597, 7.26, 10.291], [14.044, 0.907, 1.484], [0.802, 7.345, 10.3], [6.374, 14.664, 6.385], [3.118, 5.65, 14.144], [7.022, 2.295, 2.967], [4.061, 8.116, 13.348], [14.276, 10.271, 4.663], [7.397, 9.778, 9.202], [9.116, 7.409, 5.526], [11.115, 9.644, 14.566], [5.224, 9.328, 0.705], [3.695, 12.844, 4.326], [14.938, 12.088, 6.668], [1.286, 2.455, 0.685], [11.005, 2.371, 3.286], [6.443, 4.95, 3.756], [7.736, 9.173, 11.92], [8.388, 1.228, 5.061], [9.077, 6.79, 11.784], [0.08, 6.611, 6.67], [7.094, 10.829, 5.397], [3.259, 1.852, 2.415], [0.889, 6.644, 0.439], [6.753, 5.308, 12.017], [0.281, 13.658, 2.378], [8.665, 5.699, 7.598], [11.346, 9.461, 7.485], [2.194, 12.768, 11.714], [4.41, 11.075, 11.616], [7.748, 8.081, 0.705]]}}, "structure_relaxed_by_dft": {"cubic_cell_side_angstrom": 15.075, "positions_angstrom": {"Ge": [[11.273, 10.924, 5.426], [2.668, 14.447, 8.192], [13.716, 4.502, 7.718], [0.403, 5.319, 4.426], [14.247, 5.632, 14.015], [12.924, 5.169, 11.369], [5.732, 1.347, 8.015], [0.349, 11.051, 11.294], [9.561, 12.398, 3.261], [11.182, 3.296, 13.997], [13.051, 11.88, 11.339], [10.915, 12.229, 14.702], [14.673, 11.445, 14.719], [12.817, 2.383, 4.938], [1.925, 11.512, 6.279], [3.692, 9.188, 4.148], [9.428, 0.193, 13.856], [10.598, 11.416, 9.427], [5.966, 0.434, 14.822], [7.678, 3.273, 13.36], [15.028, 0.863, 7.373], [5.412, 4.4, 8.565]], "Se": [[3.647, 7.149, 2.827], [15.057, 2.961, 4.36], [11.677, 0.946, 14.211], [8.537, 1.461, 12.058], [8.325, 12.116, 9.752], [5.773, 14.297, 12.81], [14.207, 6.727, 2.949], [4.418, 14.768, 1.412], [9.415, 13.006, 13.063], [10.042, 10.079, 3.558], [11.805, 3.851, 6.509], [3.552, 12.269, 7.853], [2.051, 0.543, 6.2], [12.686, 6.049, 9.219], [9.166, 3.867, 0.043], [2.303, 9.162, 6.099], [11.048, 3.778, 11.654], [4.584, 3.081, 6.769], [5.996, 9.414, 4.693], [7.236, 12.86, 2.958], [13.02, 7.177, 12.636], [1.263, 13.034, 0.254], [12.62, 4.564, 0.357], [0.468, 14.368, 9.15], [14.916, 4.148, 12.249], [8.113, 0.23, 0.752], [12.091, 13.296, 9.669], [0.42, 9.471, 9.49], [10.478, 13.185, 5.337], [13.228, 0.245, 5.983], [3.832, 4.795, 10.311], [0.41, 9.744, 13.279], [11.436, 10.157, 11.297], [6.982, 2.844, 9.415], [6.339, 6.526, 8.015], [11.03, 13.478, 1.654], [13.069, 12.973, 13.608], [5.506, 2.677, 14.148], [14.865, 2.746, 8.832], [4.157, 0.481, 9.633]], "Te": [[12.21, 7.293, 4.439], [6.564, 5.268, 1.532], [2.631, 10.767, 2.399], [13.338, 10.195, 1.503], [5.483, 11.857, 13.687], [10.115, 5.65, 3.485], [3.009, 5.073, 4.186], [3.784, 7.351, 10.207], [14.511, 1.651, 0.58], [1.062, 7.372, 10.801], [7.23, 14.679, 6.951], [3.292, 5.738, 14.213], [6.851, 1.986, 3.579], [4.419, 8.137, 13.509], [13.788, 10.334, 5.0], [7.461, 9.793, 10.256], [8.962, 7.306, 5.346], [11.25, 9.671, 14.861], [5.391, 9.174, 0.87], [2.245, 12.91, 4.113], [14.573, 11.894, 7.197], [2.035, 2.45, 15.046], [11.221, 1.951, 3.002], [6.416, 4.596, 4.263], [8.096, 9.157, 12.914], [9.063, 1.187, 4.993], [9.458, 6.816, 12.322], [0.2, 6.31, 6.802], [6.371, 11.93, 5.169], [3.498, 1.961, 2.226], [1.039, 6.605, 0.455], [7.166, 5.341, 11.864], [15.042, 14.438, 1.951], [8.779, 5.793, 7.663], [10.686, 9.579, 7.584], [2.136, 12.918, 11.597], [4.391, 11.321, 11.217], [7.741, 7.706, 1.275]]}}, "run_times": ["melt and quench on a learned NEP in LAMMPS, and an anneal on PET-MAD-S 1.6, 6 runs (100 atoms): 966 to 1,017 s each on 4 vCPUs (AMD EPYC).", "r²SCAN+rVV10 relaxation in VASP, 6 runs (100 atoms): 871 to 1,940 s each on 16 vCPUs (AMD EPYC, Intel Xeon).", "r²SCAN response to a field in VASP, 3 runs (100 atoms): 2,107 to 3,896 s each on 16 vCPUs (AMD EPYC).", "r²SCAN+rVV10 force constants in VASP, 3 runs (100 atoms): 523 to 1,070 s each on 16 vCPUs (AMD EPYC).", "r²SCAN+rVV10 elastic constants in VASP, 6 runs (100 atoms): 770 to 1,974 s each on 16 vCPUs (AMD EPYC, Intel Xeon).", "HSE06 levels in VASP, 4 runs (100 atoms): 160 to 457 s each on 16 vCPUs (AMD EPYC, Intel Xeon).", "r²SCAN optical spectrum in VASP, 4 runs (100 atoms): 607 to 974 s each on 16 vCPUs (AMD EPYC, Intel Xeon).", "r²SCAN response to a field in VASP, with no result: 5,461 s on 16 vCPUs (AMD EPYC)."]}